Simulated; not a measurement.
{"formula": "TlGa4I5", "space_group": "Immm", "property": "electric field gradients and quadrupole couplings", "method": {"name": "r²SCAN+rVV10", "program": "dft", "known_error": "In our tests on 74 crystals, 83 quadrupole couplings of various elements lay typically 10% from the measured ones, and within 25% four times in five, though small ones can be far off."}, "notes": ["The gradients are for atoms at rest. Vzz is the tensor's principal value of largest size. A coupling is the size of eQVzz/h, for the isotope's tabulated quadrupole moment Q (Stone, IAEA, INDC(NDS)-0833, 2021). A site's number counts its element's sites in the structure's order.", "Spin–orbit coupling is left out, which can move the gradients at and beside Tl and I. In our tests it moved some heavy elements' by next to nothing, and Bi's in Bi₂Se₃ by over half.", "We haven't compared a gradient at Tl with measurement, so the known error doesn't cover it.", "The remaining notes are on the crystal's structure and ground state.", "Without spin–orbit coupling, the gap in r²SCAN+rVV10 of a halide of Tl or Pb is typically about 10% too narrow.", "With spin–orbit coupling a gap in r²SCAN+rVV10 is usually too narrow, so it needn't be nearer the real one than the gap without."], "caution": "Some of these results are doubtful; see the notes after them.", "structure": {"cell": {"a": 4.635, "b": 6.617, "c": 23.42}, "sites": [["Tl", "2a", 0, 0, 0], ["Ga", "4i", 0, 0, 0.2039], ["Ga", "4i", 0, 0, 0.3988], ["I", "2d", 0.5, 0, 0.5], ["I", "4j", 0.5, 0, 0.1088], ["I", "4j", 0.5, 0, 0.3027]], "relaxed_in": "r²SCAN+rVV10", "starting_structure": "a calculated one from the Alexandria database"}, "values": {"sites": {"Tl": {"Vzz_1e21_V_per_m2": -6.59, "asymmetry": 0.51}, "Ga1": {"Vzz_1e21_V_per_m2": 0.84, "asymmetry": 0.17, "isotope": "69Ga", "quadrupole_coupling_size_MHz": 3.47, "highest_NQR_line_MHz": 1.75}, "Ga2": {"Vzz_1e21_V_per_m2": 0.6, "asymmetry": 0.02, "isotope": "69Ga", "quadrupole_coupling_size_MHz": 2.5, "highest_NQR_line_MHz": 1.25}, "I1": {"Vzz_1e21_V_per_m2": -2.75, "asymmetry": 0.52, "Vzz_axis": "along b (towards a neighbouring Tl)", "isotope": "127I", "quadrupole_coupling_size_MHz": 45.7, "highest_NQR_line_MHz": 13.1}, "I2": {"Vzz_1e21_V_per_m2": 1.08, "asymmetry": 0.97, "Vzz_axis": "along b (towards a neighbouring Ga)", "isotope": "127I", "quadrupole_coupling_size_MHz": 17.9, "highest_NQR_line_MHz": 4.76}, "I3": {"Vzz_1e21_V_per_m2": 1.01, "asymmetry": 0.68, "Vzz_axis": "along a", "isotope": "127I", "quadrupole_coupling_size_MHz": 16.9, "highest_NQR_line_MHz": 4.71}}}, "ground_state": {"method": "r²SCAN+rVV10", "program": "dft", "energy_above_hull_meV_per_atom": 122, "magnetic_order": "none"}, "notes_on_the_results": {"notes": ["By Löwdin's projections, I1's p orbital along the axis of Vzz holds 1.71 electrons, and the two across it 1.71 each on average; I2's p orbital along the axis of Vzz holds 1.71 electrons, and the two across it 1.71 each on average; I3's p orbital along the axis of Vzz holds 1.69 electrons, and the two across it 1.70 each on average. These counts move charge from anions to cations, so they compare only between sites with like neighbours, and to about 0.03 electron. In our tests an imbalance of under 0.2 electron followed the gradient poorly.", "Where the asymmetry is near 1, Vzz's sign and axis say little."]}, "run_times": {"this_property": ["r²SCAN+rVV10 single point with electric field gradients (10 atoms, 120 k-points): 32 s on 4 vCPUs (Intel Xeon).", "r²SCAN+rVV10 single point (10 atoms, 120 k-points): 50 s on 4 vCPUs (Intel Xeon).", "Together these used 5.5 vCPU-minutes."]}}